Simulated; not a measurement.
{"formula": "Na8OBr3Cl3", "space_group": "R-3m", "property": "electric field gradients and quadrupole couplings", "method": {"name": "r²SCAN+rVV10", "program": "dft", "known_error": "In our tests on 74 crystals, 83 quadrupole couplings of various elements lay typically 10% from the measured ones, and within 25% four times in five, though small ones can be far off."}, "notes": ["The gradients are for atoms at rest. Vzz is the tensor's principal value of largest size. A coupling is the size of eQVzz/h, for the isotope's tabulated quadrupole moment Q (Stone, IAEA, INDC(NDS)-0833, 2021). A site's number counts its element's sites in the structure's order.", "The remaining notes are on the crystal's structure and ground state.", "The gap in r²SCAN+rVV10 is typically 20 to 30% too narrow, by our tests."], "caution": "Some of these results are doubtful; see the notes after them.", "values": {"sites": {"Na1": {"Vzz_1e21_V_per_m2": -0.069, "asymmetry": 0.0, "isotope": "23Na", "quadrupole_coupling_size_MHz": 0.173, "highest_NQR_line_MHz": 0.086}, "Na2": {"Vzz_1e21_V_per_m2": -1.2, "asymmetry": 0.06, "isotope": "23Na", "quadrupole_coupling_size_MHz": 3.02, "highest_NQR_line_MHz": 1.51}, "O": {"Vzz_1e21_V_per_m2": -0.31, "asymmetry": 0.0, "isotope": "17O", "quadrupole_coupling_size_MHz": 0.193, "highest_NQR_line_MHz": 0.058}, "Br": {"Vzz_1e21_V_per_m2": 3.47, "asymmetry": 0.93, "isotope": "79Br", "quadrupole_coupling_size_MHz": 25.9, "highest_NQR_line_MHz": 14.7}, "Cl": {"Vzz_1e21_V_per_m2": 1.01, "asymmetry": 0.75, "Vzz_axis": "at right angles to c", "isotope": "35Cl", "quadrupole_coupling_size_MHz": 2.0, "highest_NQR_line_MHz": 1.09}}}, "structure": {"cell": {"a": 7.945, "c": 19.981}, "sites": [["Na", "6c", 0, 0, 0.2552], ["Na", "18h", 0.1358, 0.8642, 0.0645], ["O", "3a", 0, 0, 0], ["Br", "9d", 0.5, 0, 0.5], ["Cl", "9e", 0.5, 0, 0]], "relaxed_in": "r²SCAN+rVV10", "starting_structure": "a calculated one from the Alexandria database"}, "ground_state": {"method": "r²SCAN+rVV10", "program": "dft", "energy_above_hull_meV_per_atom": 40, "magnetic_order": "none"}, "notes_on_the_results": {"notes": ["By Löwdin's projections, Cl's p orbital along the axis of Vzz holds 1.91 electrons, and the two across it 1.93 each on average. These counts move charge from anions to cations, so they compare only between sites with like neighbours, and to about 0.03 electron. In our tests an imbalance of under 0.2 electron followed the gradient poorly.", "Where the asymmetry is near 1, Vzz's sign and axis say little."]}, "run_times": {"this_property": ["r²SCAN+rVV10 single point with electric field gradients (15 atoms, 5×5×5 k-mesh): 31 s on 4 vCPUs (Intel Xeon).", "r²SCAN+rVV10 single point (15 atoms, 5×5×5 k-mesh): 45 s on 4 vCPUs (Intel Xeon).", "Together these used 5.1 vCPU-minutes."]}}